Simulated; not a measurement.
{"about": "The threshold displacement energy is the least kinetic energy that one atom of a crystal has to be given for a defect to be left behind. It decides which ions and electrons damage the crystal in plasma etching, ion implantation and electron microscopy, and it depends strongly on the direction of the kick.", "case": "Si, bonded to 4 Ge, in SiGe (zinc blende structure), kicked in one direction (random direction 5, along [0.27 −0.77 1], 48° from pointing at a bonded neighbour)", "series": ["Displacing Si, bonded to 4 Ge, in SiGe (zinc blende structure), as the kick's direction (indexed in cubic axes) changes", "Displacing an atom A, bonded to 4 X, in crystals AX of the zinc blende structure, with the kick's direction fixed (random direction 5, along [0.27 −0.77 1], 48° from pointing at a bonded neighbour), as the crystal changes"], "method": "Born–Oppenheimer molecular dynamics in r²SCAN, in VASP (plane waves to 300 eV, the PAW files Si, Ge, one mean-value k-point, no spin, and Gaussian smearing of 0.1 eV), in a cell of 144 atoms at the lattice constants of r²SCAN. One atom of the relaxed crystal is given the kick, and our own velocity Verlet integrator moves the atoms on VASP's forces. Friction on the half of the atoms that lie farthest from the kick stands in for the rest of the crystal. A trajectory ends once every atom is back on a site of its own element, though not necessarily its first one, or once the damage has stopped changing. What is left is then relaxed, and counts as damage if an atom is still out of place and the cell lies over 0.5 eV above the perfect one. The kick is raised in strides of 20%, or more while no atom gets far, and the first stride that leaves damage is halved. Where an atom first went over 1.8 bonds and came back, at under two thirds of the threshold, the kicks 9.5% on either side are tried too. This ordered crystal stands in for the alloy in chips, which is random.", "limits": "The nuclei are classical and start at rest, with no thermal or zero-point motion, which would blur the threshold. The electrons stay in their lowest state without spin, so excited states and doping play no part. The cell as a whole is neutral, though a vacancy and an interstitial in it can take opposite charges. Damage counts as lasting if it's still there at the end, however small the barrier to its healing, so much of it may not survive at room temperature. A stronger kick doesn't always leave more damage, and a narrow window of damage can be missed between the kicks that were tried, or below them.", "tests_of_the_method": "The cell's size, the friction and the rules for ending a trajectory were tested without DFT, on 180 thresholds in eight classical models of Si, diamond, SiC, GaN, CdTe, quartz and MgO, against longer runs in cells of about 4,000 atoms with no friction, and with the damage relaxed in both. Of the thresholds for any damage, 60% were the same and 86% within 20%, but 8% differed by over a factor of 1.5, and those for a vacancy and an interstitial did about as well. In the same models a search in steps of 9.5% found a lower window of damage in a tenth of the cases, a median 30% lower. The PAW files' errors at short range are from two free atoms' energy in r²SCAN, in VASP at 400 eV, less that with all electrons, in PySCF. Of 24 relaxed vacancy–interstitial pairs that were drawn at random (in Al2O3, AlN, GaAs, Ge, MgO, Si3N4, SiC, SiGe, SiO2), and run for 0.5 ps at about 250 K, 24 lasted. ", "lab_check": "In tetrahedral semiconductors this method passed its check against measurements. It sets r²SCAN's least threshold for a vacancy and an interstitial, over 10 to 16 directions, against one study's least threshold for each atom, as measured by irradiation with electrons: Si in Si, 10.4 against 12.9 eV (−19%, Loferski and Rappaport, Phys. Rev. 111, 432 (1958)); Ge in Ge, 9.52 against 14.5 eV (−34%, Loferski and Rappaport, Phys. Rev. 111, 432 (1958)); C in diamond, 31.1 against 35 eV (−11%, Phys. Rev. B 14, 3690 (1976)); C in SiC (3C), 18 against 21 eV (−14%, Limoge, C. R. Physique 9, 370 (2008)); As in GaAs, 10.4 against 10 eV (+4%, Barry et al., IEEE Trans. Nucl. Sci. 37, 1726 (1990)); P in InP, 10.4 against 8 eV (+30%, Massarani and Bourgoin, Phys. Rev. B 34, 2470 (1986)); Ga in GaN, 23.7 against 19 eV (+25%, IEEE Trans. Nucl. Sci. (2002)). The median error is 19%, against a pass mark of 25%. Of the 13 pairs whose measured values differ by a factor of 1.5 or more, 11 are in the right order, against a mark of 80%, and the error in their log ratios is 32% of those ratios' size, against a mark of 50%. Our rule for an empty site was changed after InP's first results had been seen. That is 7 of the 14 atoms that were planned, and the rest were left out for their cost and their little use in chips. Indium in InP wasn't among them, as its two measurements disagree (3 to 4 eV, and 6.7), but our 10.4 eV is at least 55% over both, and with 6.7 the pairs' order would just miss its mark. Our damage may be among any element and has to last only a picosecond or less, whereas a measurement is put down to one element, and sees only defects that last far longer.", "crystal_in_r²SCAN": {"name": "SiGe (zinc blende structure)", "axes_in_which_directions_are_indexed_Å": {"a": [5.553, 0.0, 0.0], "b": [0.0, 5.553, 0.0], "c": [0.0, 0.0, 5.553]}, "volume_per_atom_Å³": 21.41, "masses_Da": {"Si": 28.08, "Ge": 72.63}, "shortest_distance_between_the_supercell's_images_Å": 16.2, "the_struck_atom's_bonds_Å": {"Ge": [2.4, 2.4, 2.4, 2.4]}, "the_struck_atom's_Bader_charge": 0.37, "mean_Bader_charges": {"Si": 0.37, "Ge": -0.37}}, "direction": {"name": "random direction 5, along [0.27 −0.77 1], 48° from pointing at a bonded neighbour", "unit_vector": [0.209, -0.595, 0.777], "atoms_near_its_line": [{"element": "Ge", "ahead_Å": 0.54, "aside_Å": 2.34}, {"element": "Ge", "ahead_Å": 1.61, "aside_Å": 1.78}, {"element": "Si", "ahead_Å": 3.81, "aside_Å": 0.96}, {"element": "Ge", "ahead_Å": 4.35, "aside_Å": 1.51}]}, "threshold_displacement_energy_in_r²SCAN": {"for_any_lasting_damage": {"eV": 11.4, "between_eV": [10.9, 11.9]}, "for_a_vacancy_and_an_interstitial": {"eV": 11.4, "between_eV": [10.9, 11.9]}, "about": "Each is the middle of the two kicks that it lies between. The second needs an empty site: one that is left over when as many sites as possible are each given an atom of their own, within 0.8 of their shortest bond, or 0.65 for an atom of another element that has a nearer site. The second is usually sought up to three times the first, or 153 eV. The first also counts switched bonds and swapped atoms, if they cost over 0.5 eV. Either counts damage among any of the crystal's elements, and not only the struck one."}, "kicks_tried_in_r²SCAN": [{"kick_eV": 6.91, "outcome": "no damage: the crystal healed", "farthest_move_of_the_struck_atom_Å": 2.4, "most_kinetic_energy_of_another_atom_eV": 2.3, "fs": 230, "steps": 65, "drift_in_energy_as_percent_of_the_kick": 0.6}, {"kick_eV": 8.29, "outcome": "no damage: the crystal healed", "farthest_move_of_the_struck_atom_Å": 2.79, "most_kinetic_energy_of_another_atom_eV": 2.6, "fs": 258, "steps": 73, "drift_in_energy_as_percent_of_the_kick": 0.3}, {"kick_eV": 9.95, "outcome": "no damage: the crystal healed", "farthest_move_of_the_struck_atom_Å": 3.29, "most_kinetic_energy_of_another_atom_eV": 1.9, "fs": 338, "steps": 95, "drift_in_energy_as_percent_of_the_kick": 0.2}, {"kick_eV": 10.9, "outcome": "no damage: the crystal healed", "farthest_move_of_the_struck_atom_Å": 3.8, "most_kinetic_energy_of_another_atom_eV": 1.1, "fs": 411, "steps": 108, "drift_in_energy_as_percent_of_the_kick": 0.4}, {"kick_eV": 11.9, "outcome": "damage (empty sites: 1 Si; atoms between sites or sharing one: 1 Si)", "farthest_move_of_the_struck_atom_Å": 5.0, "most_kinetic_energy_of_another_atom_eV": 0.8, "stored_energy_eV": 7.02, "fs": 576, "steps": 137, "drift_in_energy_as_percent_of_the_kick": 0.2}], "course_of_the_weakest_damaging_kick_in_r²SCAN": {"kick_eV": 11.9, "columns": ["fs", "the struck atom's distance from its site, Å", "its kinetic energy, eV", "the cell's potential energy, eV"], "rows": [[3.75, 0.34, 11.26, 0.64], [5.03, 0.45, 10.81, 1.09], [7.67, 0.67, 9.69, 2.19], [11.95, 1.0, 8.02, 3.71], [16.59, 1.33, 7.25, 4.13], [24.68, 1.86, 6.56, 4.49], [37.53, 2.59, 4.05, 7.0], [55.14, 3.29, 1.85, 8.7], [83.97, 3.98, 0.69, 9.35], [123.71, 4.73, 0.42, 9.97], [188.3, 4.97, 0.03, 9.36], [277.73, 4.83, 0.04, 8.94], [416.84, 4.54, 0.13, 8.89]], "highest_potential_energy": {"eV": 10.1, "as_percent_of_the_kick": 85, "fs": 158.5, "the_struck_atom's_distance_from_its_site_Å": 4.97}, "most_kinetic_energy_of_another_atom": {"element": "Ge", "eV": 0.75, "fs": 24.7}, "closest_approaches_Å": {"Ge–Ge": 2.63, "Ge–Si": 1.96, "Si–Si": 2.24}, "error_of_the_PAW_files_for_two_free_atoms_that_close_as_percent_of_the_kick": {"Ge–Si": 0.2}}, "what_it_leaves_in_r²SCAN": {"kick_eV": 11.9, "the_struck_atom_ends": "between sites, 4.7 Å from its start", "empty_sites": [{"element": "Si", "from_the_struck_atom's_site_Å": 0.0}], "atoms_out_of_place": 1, "those_atoms": [{"atom": "the struck Si (number 0)", "moved_Å": 4.7, "nearest_site": "Ge", "from_that_site_Å": 2.35, "from_the_nearest_empty_site_or_its_periodic_image_Å": 4.7, "neighbours_Å": [["Ge", 2.51], ["Ge", 2.51], ["Ge", 2.52], ["Ge", 2.62]]}], "atoms_that_took_a_like_atom's_site": 0, "stored_energy_eV": 7.02, "stored_as_percent_of_the_kick": 59}, "energies_by_method": {"about": "Single points in VASP, without spin, on the r²SCAN structures from the kick of 11.9 eV, each less the perfect cell's energy in the same method. They show how far the methods agree on the energies behind the threshold, and aren't thresholds themselves.", "potential_energy_of_its_highest_frame": {"r²SCAN": {"eV": 10.1}, "PBEsol": {"eV": 8.21, "percent_over_r²SCAN": -18.8}, "RPBE": {"eV": 8.53, "percent_over_r²SCAN": -15.6}, "HSE06": {"eV": 10.3, "percent_over_r²SCAN": 2.0}, "with_other_settings": {"r²SCAN on four k-points": {"eV": 10.12, "percent_over_r²SCAN": 0.1}, "r²SCAN at 500 eV, with the PAW files Si_GW, Ge_d_GW": {"eV": 10.08, "percent_over_r²SCAN": -0.2}}, "the_methods_agree_on_its_sign": true}, "energy_stored_in_the_relaxed_damage": {"r²SCAN": {"eV": 7.02}, "PBEsol": {"eV": 5.49, "percent_over_r²SCAN": -21.8}, "RPBE": {"eV": 5.64, "percent_over_r²SCAN": -19.7}, "HSE06": {"eV": 7.22, "percent_over_r²SCAN": 2.8}, "with_other_settings": {"r²SCAN on four k-points": {"eV": 7.08, "percent_over_r²SCAN": 0.8}, "r²SCAN at 500 eV, with the PAW files Si_GW, Ge_d_GW": {"eV": 7.01, "percent_over_r²SCAN": -0.1}}, "the_methods_agree_on_its_sign": true}, "spin": "In r²SCAN, a start from parallel moments on the atoms around the damage finds no lower state with spin."}, "projectiles_from_r²SCAN's_threshold_for_any_damage": {"about": "The least energy with which each could hand a free atom of this element 11.4 eV, in one head-on collision. These aren't a real ion's thresholds: it loses energy on its way in and pushes on several atoms at once, but in a compound can hand on more by way of another element's atom.", "ions_eV": {"H": 85.2, "He": 26.1, "B": 14.2, "F": 11.8, "Ar": 11.8, "As": 14.4, "Xe": 19.6}, "electron_keV": 129.0}, "further_tests": ["In one r²SCAN trajectory at about 240 K, the relaxed damage from the kick of 11.9 eV was still there after 0.5 ps."], "structures": {"about": "Lengths are in Å, positions are Cartesian, and atoms are counted from 0.", "primitive_cell": {"symbols": ["Si", "Ge"], "cell": [[0.0, 2.7765, 2.7765], [2.7765, 0.0, 2.7765], [2.7765, 2.7765, 0.0]], "positions": [[5.5531, 2.7765, 2.7765], [1.3883, 1.3883, 1.3883]]}, "struck_atom_of_the_primitive_cell": 0, "supercell_in_primitive_vectors": [[-5, 2, 2], [-2, 5, -1], [2, 1, -5]], "struck_atom_of_the_supercell": {"number": 0, "starts_at": [19.436, -8.33, 0.0]}, "supercell_after_the_kick_of_11.9_eV": {"symbols": ["Si", "Ge", "Si", "Ge", "Si", "Ge", "Si", "Ge", "Si", "Ge", "Si", "Ge", "Si", "Ge", "Si", "Ge", "Si", "Ge", "Si", "Ge", "Si", "Ge", "Si", "Ge", "Si", "Ge", "Si", "Ge", "Si", "Ge", "Si", "Ge", "Si", "Ge", "Si", "Ge", "Si", "Ge", "Si", "Ge", "Si", "Ge", "Si", "Ge", "Si", "Ge", "Si", "Ge", "Si", "Ge", "Si", "Ge", "Si", "Ge", "Si", "Ge", "Si", "Ge", "Si", "Ge", "Si", "Ge", "Si", "Ge", "Si", "Ge", "Si", "Ge", "Si", "Ge", "Si", "Ge", "Si", "Ge", "Si", "Ge", "Si", "Ge", "Si", "Ge", "Si", "Ge", "Si", "Ge", "Si", "Ge", "Si", "Ge", "Si", "Ge", "Si", "Ge", "Si", "Ge", "Si", "Ge", "Si", "Ge", "Si", "Ge", "Si", "Ge", "Si", "Ge", "Si", "Ge", "Si", "Ge", "Si", "Ge", "Si", "Ge", "Si", "Ge", "Si", "Ge", "Si", "Ge", "Si", "Ge", "Si", "Ge", "Si", "Ge", "Si", "Ge", "Si", "Ge", "Si", "Ge", "Si", "Ge", "Si", "Ge", "Si", "Ge", "Si", "Ge", "Si", "Ge", "Si", "Ge", "Si", "Ge"], "cell": [[11.1062, -8.3296, -8.3296], [11.1062, -8.3296, 8.3296], [-11.1062, -8.3296, 8.3296]], "positions": [[22.13, -11.06, 2.71], [15.34, -9.71, -1.37], [19.34, -11.11, 2.79], [15.33, -12.45, 1.37], [19.43, -13.9, 5.58], [15.25, -15.27, 4.17], [22.21, -11.11, 5.59], [18.03, -12.53, 4.21], [19.44, -16.66, 8.33], [15.27, -18.05, 6.92], [13.97, -5.62, -2.71], [9.71, -6.96, -4.15], [13.93, -8.34, 0.01], [9.72, -9.71, -1.38], [16.79, -5.63, -0.02], [12.51, -6.97, -1.36], [13.91, -11.1, 2.77], [9.72, -12.49, 1.39], [16.78, -8.37, 2.71], [12.51, -9.72, 1.39], [13.85, -13.88, 5.55], [9.71, -15.25, 4.17], [16.65, -11.11, 5.56], [12.5, -12.48, 4.15], [19.34, -8.23, 5.63], [15.33, -9.71, 4.13], [13.92, -16.57, 8.24], [9.35, -17.86, 7.06], [16.66, -13.87, 8.32], [12.4, -15.25, 6.92], [19.44, -11.09, 8.34], [15.25, -12.5, 6.94], [13.89, -19.42, 11.09], [9.61, -20.91, 9.64], [11.12, -5.56, 0.01], [6.93, -6.96, -1.38], [8.33, -11.1, 2.77], [4.16, -12.5, 1.37], [11.11, -8.33, 2.78], [6.94, -9.72, 1.39], [13.92, -5.57, 2.76], [9.72, -6.95, 1.39], [8.31, -13.87, 5.54], [4.24, -15.31, 4.2], [11.11, -11.1, 5.55], [6.94, -12.48, 4.15], [13.91, -8.33, 5.53], [9.72, -9.72, 4.16], [16.64, -5.53, 5.56], [12.52, -6.95, 4.16], [10.98, -13.95, 8.37], [7.25, -15.39, 7.06], [13.85, -11.13, 8.33], [9.72, -12.5, 6.93], [16.63, -8.32, 8.34], [12.51, -9.72, 6.92], [10.97, -16.56, 11.02], [7.26, -17.88, 9.56], [13.85, -13.88, 11.1], [9.35, -15.4, 9.54], [5.55, -8.33, 2.77], [1.4, -9.61, 1.28], [8.33, -5.56, 2.77], [4.17, -6.92, 1.39], [11.11, -2.78, 2.77], [6.94, -4.16, 1.39], [5.55, -11.11, 5.55], [1.45, -12.56, 4.23], [8.32, -8.34, 5.54], [4.16, -9.7, 4.17], [11.11, -5.56, 5.53], [6.94, -6.94, 4.16], [8.33, -11.11, 8.33], [4.24, -12.53, 6.98], [11.12, -8.34, 8.33], [6.94, -9.72, 6.95], [13.86, -5.54, 8.32], [9.73, -6.96, 6.92], [8.36, -13.87, 11.12], [4.24, -15.29, 9.71], [11.11, -11.1, 11.11], [6.95, -12.49, 9.74], [13.91, -8.33, 11.14], [9.73, -9.72, 9.71], [11.11, -13.86, 13.89], [6.91, -15.22, 12.48], [5.54, -2.77, 2.77], [1.33, -4.2, 1.37], [8.33, 0.0, 2.79], [4.14, -1.4, 1.39], [2.75, -8.32, 5.54], [-1.49, -9.64, 4.25], [5.53, -5.56, 5.54], [1.34, -6.94, 4.14], [8.36, -2.78, 5.54], [4.14, -4.17, 4.15], [2.8, -11.14, 8.33], [-1.4, -12.51, 6.96], [5.52, -8.34, 8.32], [1.41, -9.72, 6.96], [8.23, -5.63, 8.23], [4.15, -6.94, 6.93], [10.96, -2.68, 8.23], [6.91, -4.14, 6.89], [5.54, -11.1, 11.11], [1.41, -12.51, 9.72], [8.33, -8.34, 11.1], [4.14, -9.72, 9.73], [11.1, -5.59, 11.1], [6.91, -6.97, 9.72], [8.33, -11.1, 13.89], [4.14, -12.48, 12.5], [11.12, -8.34, 13.89], [6.94, -9.72, 12.49], [8.32, -13.87, 16.67], [4.15, -15.26, 15.27], [5.55, 2.78, 2.78], [1.41, 1.37, 1.39], [2.81, -2.76, 5.57], [-1.38, -4.15, 4.18], [5.69, 0.02, 5.63], [1.41, -1.39, 4.17], [0.01, -8.33, 8.34], [-4.19, -9.72, 6.97], [2.8, -5.53, 8.34], [-1.37, -6.92, 6.97], [5.67, -2.7, 8.37], [1.41, -4.15, 6.95], [2.74, -8.33, 11.12], [-1.38, -9.71, 9.73], [5.54, -5.56, 11.11], [1.4, -6.92, 9.72], [2.74, -11.09, 13.88], [-1.39, -12.51, 12.48], [5.55, -8.33, 13.87], [1.33, -9.7, 12.53], [5.55, -11.1, 16.66], [1.34, -12.47, 15.28], [0.01, -2.77, 8.33], [-4.17, -4.16, 6.94], [0.0, -5.55, 11.1], [-4.17, -6.95, 9.72], [-0.12, -8.37, 13.94], [-4.16, -9.74, 12.49]]}}, "run_times": ["r²SCAN relaxation of the crystal's own cell in VASP (2 atoms): 33 s on 16 vCPUs (AMD EPYC).", "r²SCAN relaxation in VASP (144 atoms): 229 s on 32 vCPUs (AMD EPYC).", "a leg of a r²SCAN trajectory in VASP, 7 runs (144 atoms): 776 to 4,673 s each on 32 vCPUs (AMD EPYC, Intel Xeon).", "r²SCAN relaxation after a trajectory, in VASP (144 atoms): 455 s on 32 vCPUs (AMD EPYC).", "single points in VASP (r²SCAN, PBEsol, RPBE), 3 runs (144 atoms): 121 to 212 s each on 32 vCPUs (AMD EPYC, Intel Xeon).", "single point in VASP (r²SCAN), 7 runs (144 atoms): 165 to 658 s each on 32 vCPUs (AMD EPYC, Intel Xeon).", "single points in VASP (r²SCAN, HSE06), 3 runs (144 atoms): 1,211 to 1,467 s each on 32 vCPUs (AMD EPYC, Intel Xeon).", "r²SCAN single point in VASP, with Bader's charges by critic2 (144 atoms): 173 s on 32 vCPUs (AMD EPYC)."]}